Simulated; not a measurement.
{"formula": "Pd6Sn2Ge", "space_group": "P-62m", "property": "Mössbauer parameters", "of": {"nucleus": "119Sn"}, "method": {"name": "r²SCAN", "program": "dft", "known_error": "In our tests its isomer shifts missed 27 measured ones by 0.12 mm/s on average, and its splittings were typically a quarter off, and too large for tin(II)."}, "notes": ["The parameters are for atoms at rest. Velocities are for the γ ray of 23.87 keV. The splitting has the sign of eQVzz, for the excited level's tabulated quadrupole moment Q of −132 mb (Stone, IAEA, INDC(NDS)-0833, 2021).", "The isomer shift is against CaSnO₃ or SnO₂, from the density at the nucleus by a straight line that is fitted to the measured shifts of 27 sites. How well it ranks similar crystals hasn't been tested.", "Spin–orbit coupling is left out, which can move the gradients at and beside Sn. In our tests it moved some heavy elements' by next to nothing, and Bi's in Bi₂Se₃ by over half."], "values": {"sites": {"Sn": {"isomer_shift_mm_per_s": 1.62, "quadrupole_splitting_mm_per_s": -1.0, "Vzz_1e21_V_per_m2": 12.1, "asymmetry": 0, "Vzz_axis": "along c"}}}, "structure": {"cell": {"a": 7.009, "c": 3.472}, "sites": [["Pd", "3f", 0.2553, 0, 0], ["Pd", "3g", 0.6155, 0, 0.5], ["Sn", "2c", "1/3", "2/3", 0], ["Ge", "1b", 0, 0, 0.5]], "relaxed_in": "r²SCAN", "starting_structure": "a calculated one from the Open Quantum Materials Database"}, "ground_state": {"method": "r²SCAN", "program": "dft", "energy_above_hull_meV_per_atom": 0, "magnetic_order": "none"}, "notes_on_the_results": {"notes": ["By Löwdin's projections, Sn's valence shell holds 1.37 s and 2.70 p electrons, of which the p orbital along the axis of Vzz holds 0.82 electrons, and the two across it 0.94 each on average. These counts move charge from anions to cations, so they compare only between sites with like neighbours, and to about 0.03 electron. In our tests an imbalance of under 0.2 electron followed the gradient poorly. In a few test crystals an s electron was worth about +3.6 mm/s of shift, and a p electron −0.4."]}, "run_times": {"this_property": ["r²SCAN single point with electric field gradients (9 atoms, 3,456 k-points): 21 s on 16 vCPUs (AMD EPYC).", "r²SCAN single point with electric field gradients (9 atoms, 1,458 k-points): 46 s on 4 vCPUs (AMD EPYC).", "r²SCAN single point (9 atoms, 686 k-points): 38 s on 4 vCPUs (AMD EPYC).", "Together these used 11 vCPU-minutes."]}}